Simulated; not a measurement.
{"series": "Ions by the loss of L from GaHL (L neutral), in the gas", "what_changes": "the ligand L", "about": "These values are gathered from the members' own records, and the series may have further members that aren't given here. A pair of members is compared in the methods that have both. The methods disagree on it if two put it in opposite orders, each by more than any stated margin, and it's otherwise too close to tell if one is within that margin. Signs are counted likewise. A percentage is null where the mean size is within the margin. Agreement between methods doesn't show that they're right.", "quantities": [{"quantity": "the threshold at 0 K of dissociative ionisation, in eV", "methods_and_checks": ["A threshold is the least energy that an electron has to bring for the parts at rest, with no barrier or resonance calculated, and a negative one means that the step gives out energy. Single points in PySCF, in a triple-zeta basis with diffuse functions (quadruple zeta for CCSD(T)), on ωB97X-D3(BJ) structures, with a shared spin–orbit shift and, unless the value is vertical, zero-point energy. A member may never have been made. Each ion has the lowest form that any start reached. Other isomers weren't searched for, and may lie lower. The check that follows covers only the members that are marked as within it. On 16 measured thresholds of dissociative ionisation (of halomethanes, three hydrides and three carbonyls), ωB97M-V is off by a mean of 0.25 eV (2.1%), which passes the limit of 3% that was set beforehand, as do its trends."], "members": [{"member": "e⁻ + GaH(PH3) → GaH⁺ + PH3 + 2 e⁻ (L = PH3, phosphine)", "ωB97M-V": 8.63, "PBE0-D3(BJ)": 8.67, "r²SCAN-D4": 8.66, "B2GP-PLYP-D3(BJ)": 8.61, "CCSD(T)": 8.67}, {"member": "e⁻ + GaH(AsH3) → GaH⁺ + AsH3 + 2 e⁻ (L = AsH3, arsine)", "ωB97M-V": 8.6, "PBE0-D3(BJ)": 8.61, "r²SCAN-D4": 8.59, "B2GP-PLYP-D3(BJ)": 8.58, "CCSD(T)": 8.63}, {"member": "e⁻ + GaH(NH3) → GaH⁺ + NH3 + 2 e⁻ (L = NH3, ammine)", "ωB97M-V": 8.82, "PBE0-D3(BJ)": 8.79, "r²SCAN-D4": 8.81, "B2GP-PLYP-D3(BJ)": 8.75, "CCSD(T)": 8.85}, {"member": "e⁻ + GaH(NMe3) → GaH⁺ + NMe3 + 2 e⁻ (L = NMe3, trimethylamine)", "ωB97M-V": 9.02, "PBE0-D3(BJ)": 8.97, "r²SCAN-D4": 9.01, "B2GP-PLYP-D3(BJ)": 9.01, "CCSD(T)": 9.11}, {"member": "e⁻ + GaH(OH2) → GaH⁺ + H2O + 2 e⁻ (L = OH2, aqua)", "ωB97M-V": 8.71, "PBE0-D3(BJ)": 8.63, "r²SCAN-D4": 8.65, "B2GP-PLYP-D3(BJ)": 8.61, "CCSD(T)": 8.72}], "agreement": {"margin": 0.05, "all methods": {"on_each_member's_sign": {"agree": 5, "disagree": 0}, "on_each_pair's_order": {"agree": 7, "disagree": 0, "too_close_to_tell": 3}}, "PBE0-D3(BJ) against ωB97M-V": {"on_each_member's_sign": {"agree": 5, "disagree": 0}, "on_each_pair's_order": {"agree": 7, "disagree": 0, "too_close_to_tell": 3}, "mean_difference": -0.022, "mean_absolute_difference_as_percent_of_the_mean_size": 0.5, "mean_absolute_difference_in_changes_between_members_as_percent_of_their_mean_size": 29.1}, "r²SCAN-D4 against ωB97M-V": {"on_each_member's_sign": {"agree": 5, "disagree": 0}, "on_each_pair's_order": {"agree": 8, "disagree": 0, "too_close_to_tell": 2}, "mean_difference": -0.012, "mean_absolute_difference_as_percent_of_the_mean_size": 0.3, "mean_absolute_difference_in_changes_between_members_as_percent_of_their_mean_size": 17.5}, "B2GP-PLYP-D3(BJ) against ωB97M-V": {"on_each_member's_sign": {"agree": 5, "disagree": 0}, "on_each_pair's_order": {"agree": 7, "disagree": 0, "too_close_to_tell": 3}, "mean_difference": -0.044, "mean_absolute_difference_as_percent_of_the_mean_size": 0.5, "mean_absolute_difference_in_changes_between_members_as_percent_of_their_mean_size": 22.3}, "CCSD(T) against ωB97M-V": {"on_each_member's_sign": {"agree": 5, "disagree": 0}, "on_each_pair's_order": {"agree": 8, "disagree": 0, "too_close_to_tell": 2}, "mean_difference": 0.04, "mean_absolute_difference_as_percent_of_the_mean_size": 0.5, "mean_absolute_difference_in_changes_between_members_as_percent_of_their_mean_size": 16.5}}}, {"quantity": "the threshold at 0 K of dissociative attachment, with the electron on what remains, in eV", "methods_and_checks": ["A threshold is the least energy that an electron has to bring for the parts at rest, with no barrier or resonance calculated, and a negative one means that the step gives out energy. Single points in PySCF, in a triple-zeta basis with diffuse functions (quadruple zeta for CCSD(T)), on ωB97X-D3(BJ) structures, with a shared spin–orbit shift and, unless the value is vertical, zero-point energy. A member may never have been made. Each ion has the lowest form that any start reached. Other isomers weren't searched for, and may lie lower. Thresholds of attachment aren't checked against measurements."], "members": [{"member": "e⁻ + GaH(PH3) → GaH⁻ + PH3 (L = PH3, phosphine)", "ωB97M-V": 0.13, "PBE0-D3(BJ)": 0.1, "r²SCAN-D4": 0.02, "B2GP-PLYP-D3(BJ)": 0.19, "CCSD(T)": 0.07}, {"member": "e⁻ + GaH(AsH3) → GaH⁻ + AsH3 (L = AsH3, arsine)", "ωB97M-V": 0.1, "PBE0-D3(BJ)": 0.05, "r²SCAN-D4": -0.06, "B2GP-PLYP-D3(BJ)": 0.16, "CCSD(T)": 0.03}, {"member": "e⁻ + GaH(NH3) → GaH⁻ + NH3 (L = NH3, ammine)", "ωB97M-V": 0.32, "PBE0-D3(BJ)": 0.23, "r²SCAN-D4": 0.16, "B2GP-PLYP-D3(BJ)": 0.33, "CCSD(T)": 0.25}, {"member": "e⁻ + GaH(NMe3) → GaH⁻ + NMe3 (L = NMe3, trimethylamine)", "ωB97M-V": 0.52, "PBE0-D3(BJ)": 0.41, "r²SCAN-D4": 0.36, "B2GP-PLYP-D3(BJ)": 0.59, "CCSD(T)": 0.51}, {"member": "e⁻ + GaH(OH2) → GaH⁻ + H2O (L = OH2, aqua)", "ωB97M-V": 0.21, "PBE0-D3(BJ)": 0.07, "r²SCAN-D4": 0.0, "B2GP-PLYP-D3(BJ)": 0.19, "CCSD(T)": 0.11}], "agreement": {"margin": 0.05, "all methods": {"on_each_member's_sign": {"agree": 2, "disagree": 1, "too_close_to_tell": 2}, "on_each_pair's_order": {"agree": 7, "disagree": 0, "too_close_to_tell": 3}}, "PBE0-D3(BJ) against ωB97M-V": {"on_each_member's_sign": {"agree": 4, "disagree": 0, "too_close_to_tell": 1}, "on_each_pair's_order": {"agree": 7, "disagree": 0, "too_close_to_tell": 3}, "mean_difference": -0.084, "mean_absolute_difference_as_percent_of_the_mean_size": 32.8, "mean_absolute_difference_in_changes_between_members_as_percent_of_their_mean_size": 27.2}, "r²SCAN-D4 against ωB97M-V": {"on_each_member's_sign": {"agree": 2, "disagree": 1, "too_close_to_tell": 2}, "on_each_pair's_order": {"agree": 8, "disagree": 0, "too_close_to_tell": 2}, "mean_difference": -0.16, "mean_absolute_difference_as_percent_of_the_mean_size": 62.5, "mean_absolute_difference_in_changes_between_members_as_percent_of_their_mean_size": 19.4}, "B2GP-PLYP-D3(BJ) against ωB97M-V": {"on_each_member's_sign": {"agree": 5, "disagree": 0}, "on_each_pair's_order": {"agree": 7, "disagree": 0, "too_close_to_tell": 3}, "mean_difference": 0.036, "mean_absolute_difference_as_percent_of_the_mean_size": 17.2, "mean_absolute_difference_in_changes_between_members_as_percent_of_their_mean_size": 22.3}, "CCSD(T) against ωB97M-V": {"on_each_member's_sign": {"agree": 4, "disagree": 0, "too_close_to_tell": 1}, "on_each_pair's_order": {"agree": 8, "disagree": 0, "too_close_to_tell": 2}, "mean_difference": -0.062, "mean_absolute_difference_as_percent_of_the_mean_size": 24.2, "mean_absolute_difference_in_changes_between_members_as_percent_of_their_mean_size": 18.4}}}]}